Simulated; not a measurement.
{"formula": "Np2C3", "space_group": "I-43d", "property": "Bader charges", "method": {"name": "r²SCAN, with Bader's analysis of the density", "program": "our DFT code", "known_error": "In our tests on over 100 crystals, our DFT code's and VASP's mean charges of an element differed by 0.01 e in the median, and by about 0.3 e at most, in perchlorates, where our DFT code's match a calculation with all the electrons."}, "notes": ["A Bader charge is not an oxidation state: in a salt it's usually smaller, and in an alloy it also counts how the atoms share the space.", "Our own script averages the atoms' charges, and gives any maximum of the density on a bond between two like atoms of a non-metal or metalloid to those atoms.", "Electrons between the atoms, as in an electride, count as an atom's unless the density has a maximum there.", "The values leave out spin–orbit coupling.", "The remaining notes are on the crystal's structure and ground state.", "A partly filled 5f shell has several states in r²SCAN, and a calculation can end in one that is up to 0.1 eV per atom above the lowest, with another gap and another ranking of the magnetic orders. In our tests, r²SCAN's volumes for metals with moments on uranium, plutonium or americium ran from 6% too small to 15% too large.", "The ground state's moments on neptunium are the spins alone, without the orbital moments that spin–orbit coupling brings. The real moments on neptunium, and their order, may be quite different, and in many such metals they vanish.", "DFT can miss strong correlation in the 5f bands of neptunium, so the real states at the Fermi level may be quite different.", "r²SCAN can give a metal moments that are too large, or that the real one lacks, and can choose the wrong order."], "caution": "The crystal's structure or ground state is in some doubt; see the notes after the results.", "values": {"mean_charges_e": {"Np": 1.61, "C": -1.07}, "mean_basin_volumes_Å3": {"Np": 18.4, "C": 11.0}}, "structure": {"cell": {"a": 8.235}, "sites": [["Np", "16c", 0.0481, 0.0481, 0.0481], ["C", "24d", 0.291, 0, 0.25]], "relaxed_in": "r²SCAN", "starting_structure": "a calculated one from the Materials Project"}, "ground_state": {"method": "r²SCAN", "program": "our DFT code", "energy_above_hull_meV_per_atom": 0, "magnetic_order": "antiferromagnetic"}, "notes_on_the_results": {"notes": ["The remaining notes are on the crystal's structure and ground state.", "In its magnetic order, a distortion strains the crystal by up to 0.8% and shifts atoms by up to 0.03 Å, which is averaged out in the structure that is given."]}, "run_times": {"this_property": ["Our DFT code, r²SCAN single point with Bader charges (20 atoms, 7×7×7 k-mesh, spin-polarised): 5.8 min on 16 vCPUs (AMD EPYC)."]}}